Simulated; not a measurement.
{"formula": "BeP2O6", "space_group": "P2_1/c", "property": "lattice thermal conductivity", "of": {"temperature_K": 600}, "method": {"name": "the phonons' Boltzmann equation with three-phonon, four-phonon and isotope scattering, and wave-like tunnelling between branches, on forces from r²SCAN", "program": "The DFT code, phono3py 4.13 and FourPhonon 1.3, with our own scripts for the force constants", "known_error": "In our test of r²SCAN near 300 K on 7 crystals with such strongly damped phonons, it was typically a factor of 1.4 from the measured value, and mostly too low."}, "notes": ["The conductivity is a mean over directions, for the perfect lattice as it is at 0 K, whether or not that survives to this temperature.", "The force constants were fitted to the forces in 70 randomly displaced supercells, with Born charges found by perturbation theory with r²SCAN.", "The strongest bonds set the cubic forces' share, which says little of a loosely held atom.", "The carriers' medians are weighted by the heat that each mode carries, and that of the free path needn't be the product of the other two. These medians follow whichever modes still carry the heat, so more scattering can raise them.", "Branches are counted from the lowest at each wavevector.", "The phonons' mesh has 135 wavevectors, and a listed mode's share of the heat is that of all its equivalent wavevectors together. The modes nearest Γ also stand for the longer waves that the mesh misses, so their shares, and those of the lowest frequencies, depend on the mesh. The four-phonon rates are sampled at random, so the lifetime and share of a mode that is scattered mostly that way can be far off.", "Tunnelling between branches is in the conductivity, and is left out of the shares of the heat and of the medians.", "An element's sites are numbered in the order in which the structure lists them.", "Wavevectors q are in the reciprocal axes of the conventional cell.", "The remaining notes are on the crystal's structure and ground state.", "The gap in r²SCAN is typically 20 to 30% too narrow, by our tests."], "caution": "Some of these results are doubtful; see the notes after them.", "structure": {"cell": {"a": 4.858, "b": 12.877, "c": 7.263, "beta": 113.15}, "sites": [["Be", "4e", 0.1371, 0.0668, 0.2629], ["P", "4e", 0.467, 0.65, 0.4198], ["P", "4e", 0.4798, 0.6314, 0.8301], ["O", "4e", 0.2238, 0.5717, 0.3399], ["O", "4e", 0.2396, 0.5522, 0.7671], ["O", "4e", 0.2447, 0.1139, 0.4871], ["O", "4e", 0.2687, 0.1381, 0.1325], ["O", "4e", 0.3229, 0.7377, 0.8508], ["O", "4e", 0.4095, 0.1564, 0.8435]], "relaxed_in": "r²SCAN", "starting_structure": "a measured one from the Crystallography Open Database"}, "values": {"conductivity_W_per_m_K": 2.5, "conductivity_by_axis_W_per_m_K": {"a": 1.9, "b": 2.3, "c": 3.1}, "principal_conductivities_W_per_m_K": [1.9, 2.3, 3.1], "isotopically_pure_conductivity_W_per_m_K": 2.5, "conductivity_in_100_nm_grains_W_per_m_K": 2.3, "conductivity_by_axis_within_one_100_nm_grain_W_per_m_K": {"a": 1.8, "b": 2.2, "c": 3.0}, "frequency_below_which_heat_is_carried_in_100_nm_grains_cm-1": {"50%": 144, "90%": 713}, "percent_of_heat_by_the_lowest_three_branches_in_100_nm_grains": 31, "lattice_thermal_diffusivity_mm2_per_s": 0.84, "isochoric_heat_capacity_MJ_per_m3_K": 2.93, "heat_carriers": {"median_free_path_nm": 1.9, "median_speed_km_per_s": 2.7, "median_lifetime_ps": 0.81, "percent_of_heat_capacity_that_carries_half_the_heat": 3.8}, "frequency_below_which_heat_is_carried_cm-1": {"50%": 126, "90%": 669}, "percent_of_heat_by_frequency_cm-1": {"0 to 100": 44, "100 to 200": 21, "200 to 300": 9, "300 to 400": 7, "400 to 500": 5, "500 to 600": 3, "600 to 700": 2, "700 to 800": 2, "800 to 900": 1, "900 to 1000": 2, "over 1000": 4}, "percent_of_heat_by_branch": {"1": 19, "2": 14, "3": 5, "4": 3, "5": 3, "6": 1, "7 to 108": 55}, "modes_that_carry_the_most_heat": [{"branch": 2, "at": "q = (1/9, 0, 0)", "equivalent_wavevectors": 2, "frequency_cm-1": 28, "speed_km_per_s": 3.3, "lifetime_ps": 19, "percent_of_heat": 3.4}, {"branch": 1, "at": "q = (1/9, 0, 0)", "equivalent_wavevectors": 2, "frequency_cm-1": 27, "speed_km_per_s": 3.6, "lifetime_ps": 16, "percent_of_heat": 3.4}, {"branch": 2, "at": "q = (0, 1/3, 0)", "equivalent_wavevectors": 2, "frequency_cm-1": 31, "speed_km_per_s": 3.4, "lifetime_ps": 13, "percent_of_heat": 2.9}, {"branch": 1, "at": "q = (0, 1/3, 0)", "equivalent_wavevectors": 2, "frequency_cm-1": 26, "speed_km_per_s": 3.2, "lifetime_ps": 11, "percent_of_heat": 2.3}, {"branch": 3, "at": "q = (1/9, 0, 0)", "equivalent_wavevectors": 2, "frequency_cm-1": 40, "speed_km_per_s": 4.4, "lifetime_ps": 7.1, "percent_of_heat": 2.2}, {"branch": 1, "at": "q = (0, 0, 1/5)", "equivalent_wavevectors": 2, "frequency_cm-1": 33, "speed_km_per_s": 3.7, "lifetime_ps": 8.4, "percent_of_heat": 2.2}, {"branch": 1, "at": "q = (1/9, 1/3, 0)", "equivalent_wavevectors": 4, "frequency_cm-1": 40, "speed_km_per_s": 3.4, "lifetime_ps": 6.2, "percent_of_heat": 2.2}, {"branch": 1, "at": "q = (0, 1/3, 1/5)", "equivalent_wavevectors": 4, "frequency_cm-1": 44, "speed_km_per_s": 3.6, "lifetime_ps": 4.8, "percent_of_heat": 2.1}], "heat_capacity_weighted_anharmonic_linewidth_percent_of_frequency": 4.3, "that_linewidth_without_four_phonon_scattering_percent": 2.4, "cubic_forces_at_classical_thermal_displacements_percent_of_harmonic": 18, "four_phonon_percent_of_heat_carrying_phonons_scattering": 33, "tunnelling_percent_of_conductivity": 40}, "ground_state": {"method": "r²SCAN", "program": "dft", "energy_above_hull_meV_per_atom": 0, "magnetic_order": "none"}, "notes_on_the_results": {"notes": ["The direction of the lowest principal value lies 11° from the normal to b and c.", "The conductivity would be 44% higher without four-phonon scattering, and unchanged in the relaxation-time approximation.", "Our own correction for the longest sound waves, which phono3py's mesh samples poorly, gives 7% of the conductivity.", "The grains' walls are taken to scatter every phonon. The conductivity in grains includes 0.98 W/(m K) of tunnelling, which was calculated again with the walls' scattering added to the modes' widths. The values by axis within one grain include tunnelling.", "Tunnelling isn't calculated again for the mean values without four-phonon scattering and with one isotope of each element, but is held at 0.98 W/(m K).", "By the fitted force constants, the lowest optical mode at Γ is 56 cm⁻¹, with 69% of its kinetic energy on O (19% on O3 and 17% on O2) and 30% on P (16% on P2 and 14% on P1); and the lowest mode of the waves that double the cell, at q = (0, 1/2, 0), is 40 cm⁻¹, with 61% of its kinetic energy on O (12% on O1 and 12% on O3) and 35% on P (17% on P1 and 17% on P2). A mode can be low because its atoms are heavy, so these shares needn't show which atom is held most loosely.", "At 600 K its phonons are strongly damped. Heat then also shifts their frequencies, which is left out, and can change the value by a third or more.", "A separate calculation of its harmonic spectrum, by frozen waves, found no imaginary mode at its own wavevectors."]}, "run_times": {"this_property": ["Drawing of randomly displaced supercells: 5 s on 4 vCPUs (AMD EPYC).", "r²SCAN single point, 74 runs: from 5 s (108 atoms, 2 k-points) to 30 s (180 atoms, 6 k-points) on 16 vCPUs, summing to 16 min.", "r²SCAN DFPT permittivity and Born charges with their ground state (36 atoms, 24 k-points, further k-points of its own for the field's response): 39 s on 16 vCPUs (Intel Xeon).", "phono3py and FourPhonon, phonon Boltzmann transport with three-phonon scattering and randomly sampled four-phonon processes, after a fit of force constants to given forces (36 atoms, 135 three-phonon q-points): 13 min on 16 vCPUs (Intel Xeon).", "Together these used 7.9 vCPU-hours."]}}